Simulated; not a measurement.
{"formula": "K4UO5", "space_group": "P-1", "property": "band gap", "method": {"name": "HSE06, without phonons or spin–orbit coupling, but for the values that name the coupling", "program": "dft", "known_error": "In our three tests on gaps that end in an empty f level, HSE06 without spin–orbit coupling lay 0 to 1.1 eV above the measured optical gap."}, "notes": ["The change that spin–orbit coupling makes to the gap is from HSE06 made self-consistent with it.", "Coordinates of k are in the reciprocal axes of the conventional cell."], "caution": "The crystal's structure or ground state is in some doubt; see the notes after the results.", "values": {"band_gap_eV": 4.05, "gap_type": "indirect, but nearly direct", "valence_top_at": "zone-boundary point k = (0.5, 0, −0.5)", "conduction_bottom_at": "zone-boundary point k = (0.5, −0.5, 0.5)", "least_direct_gap_eV": 4.08, "least_direct_gap_at": "zone-boundary point k = (0.5, 0, −0.5)", "band_gap_with_spin_orbit_eV": 3.76, "least_direct_gap_with_spin_orbit_eV": 3.79}, "structure": {"cell": {"a": 6.451, "b": 6.474, "c": 9.714, "alpha": 108.86, "beta": 101.41, "gamma": 102.36}, "sites": [["K", "1a", 0, 0, 0], ["K", "1f", 0.5, 0, 0.5], ["K", "2i", 0.0008, 0.1979, 0.4031], ["K", "2i", 0.4813, 0.1963, 0.9034], ["K", "2i", 0.4963, 0.6113, 0.6973], ["U", "2i", 0.0055, 0.5949, 0.1963], ["O", "2i", 0.1814, 0.4305, 0.0352], ["O", "2i", 0.198, 0.2554, 0.6931], ["O", "2i", 0.1984, 0.716, 0.8415], ["O", "2i", 0.2068, 0.9077, 0.2362], ["O", "2i", 0.2113, 0.592, 0.3896]], "relaxed_in": "r²SCAN", "starting_structure": "a calculated one from the Materials Project"}, "ground_state": {"method": "r²SCAN", "program": "dft", "energy_above_hull_meV_per_atom": 0, "band_gap_eV": 2.41, "band_gap_with_spin_orbit_eV": 2.15, "magnetic_order": "none"}, "notes_on_the_results": {"notes": ["The remaining notes are on the crystal's structure and ground state.", "Learned potentials relaxed some other structures of this formula and put them higher, and DFT didn't calculate them, so one may still be lower."]}, "run_times": {"this_property": ["HSE06 single point with band energies (20 atoms, 45 k-points, bands at 7 k-points): 2.8 min on 32 vCPUs (AMD EPYC).", "HSE06 single point (20 atoms, 12 k-points): 62 s on 16 vCPUs (AMD EPYC).", "HSE06+SOC single point (20 atoms, 12 k-points): 9.0 min on 16 vCPUs (AMD EPYC).", "Together these used 4.2 vCPU-hours."]}}